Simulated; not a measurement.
{"formula": "Ca4SiN4", "space_group": "P2_1/c", "property": "point defect", "of": {"defect": "S on N's site", "site": ["N", "4e", 0.3984, 0.5306, 0.6047]}, "method": {"name": "HSE06 supercell at one k-point, with the atoms held where r²SCAN left them after a search in PBEsol, and corrected for its size", "program": "VASP 6.6.1, with our DFT code for the band gap and the permittivities, and pydefect 0.10.1 for the correction"}, "notes": ["Only the nearest neighbours are listed, so longer bonds may be left out.", "The remaining notes are on the crystal's structure and ground state.", "The gap in r²SCAN is typically 20 to 30% too narrow, by our tests."], "caution": "Some of these results are doubtful; see the notes after them.", "structure": {"cell": {"a": 9.138, "b": 5.958, "c": 10.952, "beta": 116.29}, "sites": [["Ca", "4e", 0.0459, 0.0805, 0.3787], ["Ca", "4e", 0.149, 0.0776, 0.154], ["Ca", "4e", 0.3548, 0.6514, 0.2317], ["Ca", "4e", 0.4194, 0.244, 0.4563], ["Si", "4e", 0.233, 0.6464, 0.4516], ["N", "4e", 0.0941, 0.7458, 0.5114], ["N", "4e", 0.1626, 0.0684, 0.8256], ["N", "4e", 0.3001, 0.621, 0.8885], ["N", "4e", 0.3984, 0.5306, 0.6047]], "relaxed_in": "r²SCAN", "starting_structure": "a measured one from the Crystallography Open Database"}, "values": {"host_band_gap_eV": 2.46, "stable_charges": [1, 0], "transition_levels": [{"charges": "+1/0", "above_valence_band_eV": 2.43, "below_conduction_band_eV": 0.03, "kind": "shallow donor"}]}, "ground_state": {"method": "r²SCAN", "program": "our DFT code", "energy_above_hull_meV_per_atom": 0, "magnetic_order": "none"}, "notes_on_the_results": {"notes": ["Charges from +1 to −1 were calculated, in a supercell of 72 atoms whose images lie 10.9 Å apart. There, at one mean-value k-point, away from Γ, VASP relaxed eleven defect structures with PBEsol, and then, with r²SCAN, the best at each charge that the defect held. A relaxation stops, often at its first step in the second functional, once it is predicted to gain under 4 meV more in the first or 8 meV in the second, and that gain is counted. One that runs out of steps may have up to 50 meV left. The size correction (after Kumagai and Oba) uses a static permittivity of 13.2 to 17.7 by axis. Of three sites it is on the one that is lowest at a charge of +1, by 0.61 and 1.02 eV in PBEsol. Its other charges were started only there, and on another site its levels may differ. Of the four sites that N has, only three were calculated.", "VASP then ran HSE06 on two of the defect's structures and on the perfect cell, with the atoms held. Those are the states that were stable in r²SCAN or might become so, and the hybrid hasn't tested any other charge. The valence-band top is the perfect cell's highest level, moved by r²SCAN's step from its k-point to the true top, and the gap of 2.5 eV is HSE06's by our DFT code.", "As the Fermi level rises through the gap, the defect's charge goes from +1 to 0. (+1/0) is shallow: no deeper state of its electron was found, and a hydrogen-like model with a calculated band mass of 0.53 free-electron masses binds it by roughly 0.033 eV. No negative state was found to be stable in the gap.", "Counting from the valence-band top, the study from r²SCAN's energies, in the same gap, has (+1/0) shallow, about 0.033 eV from the conduction-band bottom by a hydrogen-like model.", "At a charge of +1, it has 1 Si at 2.45 Å and 6 Ca at 2.57 to 3.47 Å, where N had 1 Si at 1.82 Å and 5 Ca at 2.42 to 2.64 Å, and lies 0.5 Å off the site.", "In HSE06 some of the charge is in a band at a charge of 0, so that state is left out.", "At a charge of −1 the extra electrons spread widely from each of the search's usual starting structures that settled in PBEsol, whose conduction band lies too low. So three distorted starting structures were relaxed again at a k-point where that band lies 0.34 eV higher. None gave a settled structure with those electrons localised in the gap. A DX centre isn't ruled out.", "These further numbers aren't settled. A state at a charge of 0 isn't counted, since some of the charge is in a band. If it is counted, then by HSE06's own states, at +1 and 0, (+1/0) lies 0.04 eV below the conduction-band bottom. The energy of so spread an electron depends on the cell. At its one k-point, the perfect crystal's lowest empty level lies 0.32 eV above the conduction-band bottom, and the electron gains up to 0.12 eV by exchange with itself.", "A shallow level's depth isn't the hybrid's own, since the model takes its mass and permittivity from the study in r²SCAN. HSE06 often makes so wide a gap too narrow, by a few tenths of an eV or, in the widest, by over 2 eV, so levels may lie further from one edge or both than is given, and one just inside the true gap may be missed.", "The remaining notes are on the crystal's structure and ground state.", "Learned potentials relaxed some other structures of this formula and put them higher, and DFT didn't calculate them, so one may still be lower."], "on_the_method": {"known_error": "Twenty donors' levels were 0.13 eV from measured ones on average, but the eight deeper than 0.1 eV were 0.3 off and the worst 1.2."}}, "run_times": {"this_property": ["Our DFT code, r²SCAN single point (36 atoms, 24 k-points): 13 s on 4 vCPUs (Intel Xeon 6975P-C).", "Our DFT code, HSE06 single point (36 atoms, 24 k-points): 2.1 min on 32 vCPUs (AMD EPYC).", "Our DFT code, r²SCAN single point with band energies (36 atoms, 50 k-points, bands at 4 k-points): 9 s on 16 vCPUs (AMD EPYC).", "Our DFT code, r²SCAN DFPT Γ-point phonons, permittivity and Born charges with their ground state (36 atoms, 36 k-points, further k-points of its own for the field's response): 1.9 min on 16 vCPUs (AMD EPYC).", "pydefect, finite-size charge corrections, 11 runs: 2 to 3 s each on 4 vCPUs, summing to 23 s.", "Its runs, timed or not, include those on the perfect crystal, and the semilocal search for the defect's structures."]}}